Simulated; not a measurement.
{"material": "amorphous SiO₂/largely crystalline HfO₂ with an oxide layer of 50% C and 50% Y", "family": "dipole layers between amorphous silica and largely crystalline hafnia", "design": {"dopant": "Y", "codopant": "C", "share": 50}, "added_cations_1e14_per_cm2": {"C": 3.63, "Y": 3.63}, "method": "Learned potentials made this structure. NEP89 quenched the two films, and PET-MAD relaxed them, and then, with every mass set to 25 u, melted the middle of the stack at 5000 K, held it at 3200 K for 4.5 ps, cooled it to 1400 K in 9 ps and then to 100 K, and relaxed it. r²SCAN at 500 eV (PAW, Γ point, dipole correction) then relaxed it for up to 12 steps, towards 0.12 eV/Å. Atoms tagged 0 stayed where the potentials put them, and those tagged 2 moved as one body. The undoped stacks' and crystalline oxides' values were calculated beforehand in the DFT code, with the same PAW files. A threshold shift is the vacuum step of a blank, which is the same stack with a layer of HfO₂, less this stack's. In trials with C alone, no chain of bonds joined the silica to the hafnia in 12 of 16 cells. The shift of such a cell is that of two separate faces with the oxide between them, and not of a bonded gate stack. About half of the carbon was free CO₂.", "check_against_measurements": "This method missed its check: for six elements, differences between mean shifts were 0.32 V off, where 0.25 was allowed and predicting no change gives 0.44. That supports a large change's direction, and not its size. The other quantities are unchecked. No measured shift was compared for C. Measured with Y alone, in other stacks: −0.14 V for 0.1 nm of its oxide, and −0.22 V for 0.7 nm (Zheng et al., IEEE Transactions on Electron Devices, 2022).", "limits": "There is no silicon channel, gate metal or fixed charge, and the layer was put at the interface by hand. The potentials have no explicit long-range electrostatics. PET-MAD's energies favour large dipoles more than r²SCAN's do, so it probably exaggerates differences between layers. The slab's free faces can set its gap. The melt's height is fixed by an assumed volume for each oxide, which the added thickness mostly repeats.", "note": "This is one small glass. Its step scatters from glass to glass by 0.6 to 1.2 V, depending on the layer, so only the mean of many is a prediction. A state's shares are as the DFT code divides it among the atoms, and another division would give other shares.", "zero_of_the_shifts": "The blank only adds HfO₂ to HfO₂, which should shift nothing, yet its vacuum step lies 0.26 ± 0.05 V from that of the stack with no layer, for an unknown cause. So the zero of these shifts is unsure by about that much, and those from the blank were mostly more negative than the measured ones.", "threshold_shift_of_all_cells_V": {"mean": -0.481, "standard_error": 0.088, "cells": 124, "mean_from_the_stack_with_no_layer": -0.215}, "r2SCAN": {"vacuum_step_hafnia_less_silica_eV": -0.197, "slab_gap_eV": 4.169, "highest_filled_state_shares": {"O": 0.95, "Si": 0.0, "Hf": 0.05, "C": 0.0, "Y": 0.0}, "lowest_empty_state_shares": {"O": 0.68, "Si": 0.12, "Hf": 0.04, "C": 0.07, "Y": 0.09}, "threshold_shift_V": -1.463, "largest_force_left_eV_per_angstrom": 0.507, "dopants": {"C": {"effective_coordination_number": 2.24, "oxygen_bond_angstrom": 1.192, "share_of_its_oxygens_on_Si": 0.0, "share_of_its_oxygens_on_Hf": 0.0}, "Y": {"effective_coordination_number": 4.3, "oxygen_bond_angstrom": 2.184, "share_of_its_oxygens_on_Si": 0.29, "share_of_its_oxygens_on_Hf": 0.53}}, "Si_O_Si_bridges": 46, "oxygens_on_one_Si": 4, "O_O_bonds": 0}, "structure_from_the_learned_potentials": {"cell_angstrom": [10.5, 10.5, 30.0], "elements": "O O O O O O Si O O O O Si O Si O O O O O O Si Si O O O Si O O Si Si O O Si O O O Si Si O O O Si O Si O Si O O O O O Si Si Si O O Si Si O Si O Si O Si O O O Si O O O Si O Hf Hf O O Hf O Hf Hf O O Hf O O Hf O O O O O Hf Hf Hf O O O O O O Hf O Hf O O O Hf O Hf O Hf Hf Hf O O Hf O O O O O O Hf O O O O O O O O Hf O O O Hf Hf O O Hf Hf O O C O O O Y O O O O C O Y O Y O Y C O C O O O", "tags": "0111001010010010101010111001010000101100101101000110011100100100110111011222112211222222211111112221222212221112211111212111122211211221212221111111111111111111111111", "positions_angstrom": [[5.513, 0.102, 5.642], [9.676, 0.586, 9.904], [10.38, 6.241, 12.322], [6.263, 7.11, 10.469], [1.048, 9.253, 6.405], [4.401, 6.578, 8.53], [4.328, 3.636, 9.75], [0.268, 1.223, 5.601], [6.308, 0.044, 10.226], [9.171, 1.807, 7.587], [7.974, 6.078, 5.472], [5.65, 2.653, 12.169], [6.774, 4.021, 6.451], [9.333, 6.546, 8.214], [8.136, 0.183, 12.053], [2.059, 8.61, 8.719], [9.652, 8.75, 11.269], [5.366, 3.629, 8.532], [9.548, 6.596, 9.827], [2.837, 3.448, 9.092], [5.127, 7.671, 9.464], [8.251, 4.642, 6.251], [2.621, 5.374, 12.936], [7.612, 6.553, 12.71], [7.016, 3.47, 12.136], [6.03, 10.327, 8.656], [4.247, 4.987, 6.488], [5.79, 1.086, 12.644], [10.263, 1.562, 8.739], [2.434, 8.667, 10.277], [8.074, 7.434, 7.659], [4.642, 2.486, 6.233], [9.298, 1.867, 5.967], [9.106, 3.44, 5.529], [0.195, 0.459, 12.327], [2.879, 0.58, 6.141], [6.563, 10.39, 11.833], [1.088, 5.094, 12.389], [4.71, 0.629, 8.115], [7.489, 8.835, 5.546], [5.075, 1.001, 16.171], [4.408, 0.924, 6.525], [1.445, 7.546, 10.918], [1.765, 0.775, 12.008], [7.22, 0.104, 7.602], [4.153, 5.155, 12.351], [5.75, 8.758, 8.419], [9.016, 5.047, 7.64], [2.831, 7.26, 6.585], [1.854, 2.151, 11.138], [2.259, 10.075, 11.028], [1.318, 0.357, 6.521], [1.547, 7.996, 7.311], [1.551, 3.301, 10.068], [4.545, 3.662, 13.054], [4.221, 4.944, 10.749], [7.268, 7.373, 6.226], [4.265, 6.544, 6.908], [6.208, 8.894, 12.398], [5.257, 3.793, 6.92], [1.049, 0.831, 8.058], [6.33, 7.26, 12.102], [5.643, 7.14, 6.266], [7.098, 10.354, 5.99], [4.855, 2.488, 10.753], [3.989, 8.288, 10.447], [0.276, 7.023, 7.594], [9.549, 10.376, 11.362], [5.021, 6.447, 12.746], [0.19, 3.005, 9.285], [8.124, 0.929, 5.329], [10.343, 7.32, 11.044], [0.235, 10.045, 19.117], [0.417, 1.899, 24.241], [0.418, 7.154, 24.239], [5.67, 3.052, 24.662], [9.03, 9.977, 21.025], [5.618, 3.6, 19.415], [9.171, 8.303, 24.664], [9.168, 9.738, 23.135], [3.456, 0.964, 17.225], [2.11, 7.272, 20.686], [2.162, 8.301, 24.665], [7.417, 7.155, 24.244], [7.417, 0.649, 22.654], [3.917, 0.649, 22.652], [2.168, 4.488, 23.142], [5.668, 8.303, 24.671], [9.168, 5.861, 24.612], [5.668, 4.762, 21.043], [2.458, 9.783, 17.472], [2.171, 4.765, 21.042], [5.704, 8.717, 19.446], [1.97, 8.772, 19.111], [7.41, 0.939, 20.52], [8.216, 3.478, 14.848], [7.421, 3.376, 22.848], [3.918, 5.9, 22.657], [0.421, 5.892, 22.659], [9.113, 1.976, 20.549], [0.419, 3.366, 22.85], [3.917, 7.151, 24.244], [5.665, 0.611, 24.609], [2.166, 9.736, 23.134], [9.356, 3.933, 16.698], [0.418, 8.616, 22.841], [2.17, 5.859, 24.614], [5.669, 4.492, 23.138], [0.619, 4.854, 18.98], [3.982, 0.908, 20.53], [8.608, 1.875, 16.325], [5.667, 9.74, 23.14], [9.171, 4.49, 23.141], [7.427, 6.107, 20.531], [5.652, 7.257, 20.855], [9.16, 4.792, 20.92], [2.159, 3.546, 19.418], [5.705, 9.985, 21.039], [2.166, 3.048, 24.67], [3.119, 5.19, 15.721], [3.918, 3.374, 22.853], [0.635, 2.282, 18.939], [8.504, 6.545, 15.591], [3.86, 6.258, 20.536], [3.826, 2.299, 18.826], [9.166, 0.609, 24.608], [3.918, 8.623, 22.855], [0.417, 0.642, 22.656], [7.214, 4.793, 18.996], [7.387, 7.585, 19.007], [7.416, 5.902, 22.66], [5.644, 2.092, 20.824], [9.144, 8.721, 19.418], [9.168, 3.051, 24.667], [5.666, 5.861, 24.612], [2.32, 10.011, 20.75], [7.418, 1.905, 24.237], [0.395, 6.14, 20.506], [7.417, 8.623, 22.853], [2.166, 0.606, 24.606], [3.917, 1.901, 24.238], [0.426, 0.986, 20.479], [4.693, 10.449, 18.805], [9.158, 7.293, 20.823], [8.746, 3.113, 15.96], [3.935, 7.801, 19.021], [0.306, 7.563, 18.907], [9.01, 8.47, 16.775], [6.926, 0.782, 17.114], [1.269, 4.684, 10.842], [1.753, 7.053, 15.912], [3.92, 4.82, 19.075], [4.272, 8.808, 14.797], [8.759, 7.497, 16.186], [7.48, 10.078, 18.915], [2.441, 2.957, 14.33], [6.34, 9.031, 15.822], [8.521, 4.653, 13.098], [2.524, 1.087, 13.361], [9.229, 3.558, 18.944], [5.292, 8.958, 15.297], [2.252, 2.059, 20.844], [2.439, 6.132, 15.821], [0.47, 4.005, 13.392], [7.064, 2.209, 18.739], [2.407, 2.323, 16.255]]}, "structure_after_r2SCAN": {"cell_angstrom": [10.5, 10.5, 30.0], "elements": "O O O O O O Si O O O O Si O Si O O O O O O Si Si O O O Si O O Si Si O O Si O O O Si Si O O O Si O Si O Si O O O O O Si Si Si O O Si Si O Si O Si O Si O O O Si O O O Si O Hf Hf O O Hf O Hf Hf O O Hf O O Hf O O O O O Hf Hf Hf O O O O O O Hf O Hf O O O Hf O Hf O Hf Hf Hf O O Hf O O O O O O Hf O O O O O O O O Hf O O O Hf Hf O O Hf Hf O O C O O O Y O O O O C O Y O Y O Y C O C O O O", "tags": "0111001010010010101010111001010000101100101101000110011100100100110111011222112211222222211111112221222212221112211111212111122211211221212221111111111111111111111111", "positions_angstrom": [[5.513, 0.102, 5.642], [9.665, 0.596, 9.896], [10.399, 6.285, 12.299], [6.252, 7.122, 10.458], [1.048, 9.253, 6.405], [4.401, 6.578, 8.53], [4.325, 3.644, 9.752], [0.268, 1.223, 5.601], [6.316, 0.067, 10.218], [9.171, 1.807, 7.587], [7.974, 6.078, 5.472], [5.634, 2.676, 12.172], [6.774, 4.021, 6.451], [9.333, 6.546, 8.214], [8.124, 0.229, 12.054], [2.059, 8.61, 8.719], [9.598, 8.777, 11.249], [5.366, 3.629, 8.532], [9.55, 6.619, 9.821], [2.837, 3.448, 9.092], [5.115, 7.68, 9.465], [8.251, 4.642, 6.251], [2.63, 5.408, 12.896], [7.658, 6.645, 12.648], [7.01, 3.472, 12.129], [6.03, 10.327, 8.656], [4.247, 4.987, 6.488], [5.766, 1.109, 12.638], [10.263, 1.562, 8.739], [2.433, 8.726, 10.276], [8.074, 7.434, 7.659], [4.642, 2.486, 6.233], [9.298, 1.867, 5.967], [9.106, 3.44, 5.529], [0.198, 0.457, 12.31], [2.879, 0.58, 6.141], [6.55, 10.424, 11.833], [1.1, 5.132, 12.349], [4.71, 0.629, 8.115], [7.489, 8.835, 5.546], [4.724, 1.539, 16.334], [4.408, 0.924, 6.525], [1.425, 7.643, 10.939], [1.764, 0.815, 12.013], [7.22, 0.104, 7.602], [4.168, 5.181, 12.341], [5.75, 8.758, 8.419], [9.016, 5.047, 7.64], [2.831, 7.26, 6.585], [1.814, 2.206, 11.159], [2.284, 10.154, 10.988], [1.318, 0.357, 6.521], [1.547, 7.996, 7.311], [1.543, 3.334, 10.062], [4.551, 3.7, 13.041], [4.231, 4.959, 10.736], [7.268, 7.373, 6.226], [4.265, 6.544, 6.908], [6.188, 8.93, 12.372], [5.257, 3.793, 6.92], [1.049, 0.831, 8.058], [6.334, 7.306, 12.089], [5.643, 7.14, 6.266], [7.098, 10.354, 5.99], [4.835, 2.493, 10.755], [3.98, 8.313, 10.438], [0.276, 7.023, 7.594], [9.531, 10.4, 11.362], [5.044, 6.469, 12.731], [0.187, 3.01, 9.277], [8.124, 0.929, 5.329], [10.33, 7.369, 11.041], [0.077, 10.731, 19.416], [0.232, 2.628, 24.512], [0.233, 7.883, 24.51], [5.486, 3.781, 24.934], [8.854, 10.716, 21.298], [5.43, 4.317, 19.674], [8.987, 9.032, 24.935], [8.984, 10.468, 23.406], [3.177, 1.554, 17.486], [1.917, 7.978, 20.962], [1.978, 9.03, 24.936], [7.232, 7.884, 24.515], [7.232, 1.379, 22.926], [3.732, 1.378, 22.923], [1.983, 5.217, 23.413], [5.483, 9.032, 24.943], [8.983, 6.59, 24.884], [5.47, 5.48, 21.3], [2.296, 10.33, 17.725], [1.989, 5.49, 21.309], [5.529, 9.405, 19.696], [1.765, 9.43, 19.411], [7.218, 1.648, 20.795], [8.198, 4.307, 14.957], [7.236, 4.105, 23.119], [3.733, 6.63, 22.928], [0.236, 6.621, 22.931], [8.921, 2.69, 20.804], [0.234, 4.096, 23.121], [3.732, 7.881, 24.515], [5.48, 1.341, 24.88], [1.982, 10.466, 23.405], [9.005, 4.141, 17.0], [0.233, 9.345, 23.112], [1.986, 6.588, 24.885], [5.484, 5.221, 23.409], [0.423, 5.537, 19.249], [3.798, 1.612, 20.794], [7.9, 2.427, 16.099], [5.482, 10.469, 23.411], [8.987, 5.219, 23.412], [7.25, 6.818, 20.811], [5.477, 7.973, 21.125], [8.976, 5.512, 21.194], [1.97, 4.246, 19.705], [5.502, 10.699, 21.291], [1.981, 3.778, 24.941], [2.537, 5.47, 15.801], [3.733, 4.104, 23.124], [0.467, 2.957, 19.208], [8.754, 7.561, 15.852], [3.684, 6.962, 20.813], [3.576, 2.983, 19.015], [8.982, 1.338, 24.879], [3.734, 9.352, 23.126], [0.232, 1.371, 22.927], [7.033, 5.487, 19.28], [7.223, 8.275, 19.292], [7.232, 6.631, 22.931], [5.442, 2.815, 21.064], [8.959, 9.43, 19.709], [8.983, 3.78, 24.938], [5.481, 6.59, 24.883], [2.156, 10.731, 21.003], [7.233, 2.635, 24.508], [0.197, 6.838, 20.779], [7.232, 9.352, 23.124], [1.982, 1.336, 24.877], [3.732, 2.631, 24.509], [0.25, 1.687, 20.759], [4.556, 11.18, 19.03], [8.978, 8.015, 21.12], [8.378, 3.619, 16.047], [3.754, 8.488, 19.308], [0.097, 8.243, 19.166], [8.829, 9.515, 17.116], [6.529, 1.408, 17.44], [1.275, 4.743, 10.794], [1.395, 7.438, 16.255], [3.734, 5.517, 19.335], [4.005, 8.803, 15.517], [8.804, 8.52, 16.49], [7.295, 10.777, 19.215], [2.381, 3.018, 14.342], [5.719, 9.343, 17.001], [8.525, 4.733, 12.993], [2.508, 1.129, 13.369], [9.039, 4.245, 19.234], [4.832, 9.093, 16.263], [2.083, 2.781, 21.132], [1.961, 6.458, 16.035], [0.468, 4.024, 13.31], [6.858, 2.894, 18.969], [2.058, 2.627, 16.266]]}, "run_times": ["melt and quench of 2 cells with the learned potential PET-MAD, 64 runs (166 atoms): 2,106 to 6,745 s each on 4 vCPUs (AMD EPYC, Intel Xeon).", "r²SCAN relaxation, 125 runs (166 atoms): 161 to 999 s each on 16 vCPUs (AMD EPYC, Intel Xeon).", "HSE06 single point, 4 runs (166 atoms): 435 to 1,223 s each on 16 vCPUs (AMD EPYC, Intel Xeon)."]}